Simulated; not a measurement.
{"formula": "La3CoSi3", "space_group": "C2/m", "property": "magnetic moments under pressure", "method": {"name": "r²SCAN, from cells of slightly less and more volume with the shape and atoms relaxed, at 0 K", "program": "dft", "known_error": "In our tests of r²SCAN on three strongly magnetic metals, the net moment's fall with pressure was within 12% of the measured one in two of them, but three times too small in YFe₂, and in 29 crystals whose d ln m/d ln V was 1 or more, another meta-GGA found no magnetic order in half, and typically differed by a factor of two in the rest."}, "notes": ["The remaining notes are on the crystal's structure and ground state.", "r²SCAN puts the magnetic metals Cr, Fe and Co too low in energy beside many of their compounds, so one that has been made can seem unstable, most of all where that element is among its competing phases.", "r²SCAN can give a metal moments that are too large, or that the real one lacks, and can choose the wrong order."], "values": {"log_moment_slope_with_log_volume": 1.31, "hydrostatic_bulk_modulus_GPa": 61.5}, "structure": {"cell": {"a": 11.485, "b": 4.335, "c": 14.144, "beta": 111.78}, "sites": [["La", "4i", 0.0285, 0, 0.3862], ["La", "4i", 0.1055, 0, 0.9202], ["La", "4i", 0.2499, 0, 0.2262], ["Co", "4i", 0.2634, 0, 0.5902], ["Si", "4i", 0.3287, 0, 0.4528], ["Si", "4i", 0.4017, 0, 0.9234], ["Si", "4i", 0.4365, 0, 0.757]], "relaxed_in": "r²SCAN", "starting_structure": "a guess, made by putting other elements into a known structure and scaling its cell"}, "ground_state": {"method": "r²SCAN", "program": "dft", "energy_above_hull_meV_per_atom": 64, "magnetic_order": "antiferromagnetic"}, "notes_on_the_results": {"notes": ["With 2% less and more volume (steps of 0.02 in ln V), and the shape and atoms relaxed, in the same magnetic order, the pressure changes by +1.28 and −1.18 GPa, which is a bulk modulus of 61.5 GPa. Each 1% of volume changes a by 0.45%, b by 0.25% and c by 0.29%, and the angles too.", "The integral of the spin density's size, which is 0.38 μB per atom, changes by −2.81% when squeezed and by +2.42% when stretched, so d ln m/d ln V is 1.31."]}, "run_times": {"this_property": ["r²SCAN relaxation in a fixed cell, 9 runs (28 atoms, 144 k-points, spin-polarised): from 65 s (1 step) to 5.8 min (5 steps) on 16 vCPUs, summing to 34 min."]}}